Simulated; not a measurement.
{"formula": "KPdF5", "space_group": "C2/c", "property": "relaxed structure and formation energy", "method": {"name": "r²SCAN", "program": "dft", "known_error": "On oxides and halides in our tests, it missed measured formation enthalpies by 0.07 eV per atom and volumes by 1% on average. Its competing phases and elements may have used any of our builds. Put on one zero, their energies agreed within 0.13 meV per atom in nine of ten, but about one magnetic run in fifty ended in another state."}, "notes": ["A learned potential took the relaxation's first steps, and DFT finished it. No distortion of lower symmetry was looked for, except any that an order of spins or orbitals brings, so the crystal may be unstable against one.", "The hull is built from a list of measured and predicted phases of these elements, in the same method. Most of those were relaxed by a learned potential and then loosely by DFT, which in a few left the potential's cell as it was.", "In our tests the cohesive energies of 22 transition metals missed by 0.4 eV per atom on average, and a compound carries its elements' errors in proportion.", "A label such as F1 counts that element's sites, in the structure's order.", "The formation energy is relative to bcc K, fcc Pd (ferromagnetic in r²SCAN, unlike the real metal; the moments lower that metal by about 10 meV per Pd atom) and F₂ molecules."], "caution": "Some of these results are doubtful; see the notes after them.", "structure": {"cell": {"a": 8.913, "b": 10.49, "c": 6.747, "beta": 128.31}, "sites": [["K", "4e", 0, 0.1253, 0.25], ["Pd", "4c", 0.25, 0.25, 0], ["F", "4e", 0, 0.6729, 0.25], ["F", "8f", 0.149, 0.0917, 0.0075], ["F", "8f", 0.2392, 0.3044, 0.2608]], "relaxed_in": "r²SCAN", "before_relaxation": {"source": "a calculated one from the Alexandria database", "space_group": "C2/c", "cell": {"a": 9.075, "b": 10.716, "c": 6.816, "beta": 128.04}, "sites": [["K", "4e", 0, 0.1249, 0.25], ["Pd", "4c", 0.25, 0.25, 0], ["F", "4e", 0, 0.6738, 0.25], ["F", "8f", 0.1528, 0.0909, 0.0103], ["F", "8f", 0.2365, 0.3037, 0.2613]]}}, "values": {"formation_energy_eV_per_atom": -1.983, "energy_above_hull_meV_per_atom": 34, "cohesive_energy_eV_per_atom": 3.32, "band_gap_eV": 1.07, "gap_is_direct": false, "least_direct_gap_eV": 1.12, "density_g_per_cm3": 3.23, "volume_Å3_per_atom": 17.68, "magnetic_order": "none", "dimensions_of_bonding": 3, "is_polar": false, "nearest_neighbours_Å": {"Pd–F": 1.9, "K–F": 2.67}, "neighbours": {"K": "8 F at 2.67 to 2.81 Å", "Pd": "6 F (2 at 1.90, 2 at 1.91 and 2 at 1.95 Å) [PdF₆ octahedron, angles 85 to 95°]", "F1": "2 Pd at 1.95 Å (131° apart)", "F2": "1 Pd at 1.90 Å and 2 K at 2.67 and 2.69 Å", "F3": "1 Pd at 1.91 Å and 2 K at 2.71 and 2.81 Å"}, "shortest_distances_of_other_pairs_Å": {"Pd–Pd": 3.55, "K–Pd": 3.77}, "lowest_mixture_of_other_formulas": [{"formula": "K2PdF6", "space_group": "P-3m1", "share_of_atoms": 0.643, "formation_energy_eV_per_atom": -2.335, "structure_is_from": "the Materials Project"}, {"formula": "PdF4", "space_group": "I4_1md", "share_of_atoms": 0.357, "formation_energy_eV_per_atom": -1.362, "structure_is_from": "the Materials Project"}], "energy_above_that_mixture_meV_per_atom": 5}, "notes_on_the_results": {"notes": ["Through its 6 F, Pd shares corners with 2 Pd (Pd–F–Pd 131°). That count leaves out K.", "The crystal lies 34 meV per atom above another structure of this formula, one built by analogy in space group P2_12_12_1. That structure has a formation energy of −2.017 eV per atom and 14.4 Å³ per atom, and is listed with 28 atoms in its primitive cell. On its own mesh of k-points, that structure's gap is 1.9 eV in r²SCAN.", "The relaxed crystal is itself among the listed phases, one from Alexandria.", "No moments survive from a start with parallel spins.", "The band gap is indirect, from the zone-boundary point k = (0, 1, 0) to Γ. The least direct gap lies at the zone-boundary point k = (0, 1, 0). Here k is in the reciprocal axes of the conventional cell.", "In our tests on compounds of Rh, Ir, Pd, Pt or Au with oxygen or a halogen, so narrow a gap in r²SCAN was typically 45 to 65% narrower than HSE06's, which may itself be too wide."]}, "run_times": {"relaxation_and_ground_state": ["The learned potential PET-MAD, first guess at the structure, which DFT may not use (14 atoms): 13 s on 4 vCPUs (Intel Xeon).", "r²SCAN single point (14 atoms, 45 k-points, spin-polarised): 23 s on 4 vCPUs (Intel Xeon).", "r²SCAN single point (14 atoms, 168 k-points): 13 s on 16 vCPUs (Intel Xeon).", "r²SCAN relaxation (14 atoms, 45 k-points, 5 steps): 8 s on 16 vCPUs (Intel Xeon).", "r²SCAN single point with band energies (14 atoms, 45 k-points, bands at 68 k-points): 12 s on 16 vCPUs (Intel Xeon).", "r²SCAN single point with band energies (14 atoms, 45 k-points, bands at 11 k-points): 11 s on 4 vCPUs (Intel Xeon).", "Together these used 12 vCPU-minutes."]}}